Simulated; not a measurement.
{"step": "AlH3(N(CH3)3)* → AlH2(N(CH3)3)* + H*", "covered_by": "Al*, 4 in the cell, or 3.9 a nm²", "face": "IrAl(110)", "about": "Part of a network of reactions for the thermal atomic layer deposition of IrAl on itself. The slab was cut from the crystal at rev-vdW-DF2's lattice (a = 3.006 Å), and is 6.5 Å thick, with its lowest 50% of atoms held and Al and Ir outermost. In rev-vdW-DF2 it had the lowest surface energy, by only 1 to 3%, of 8 endings of 5 low-index faces that aren't polar, each in its smallest cell, at chemical potentials midway between those of the film's equilibria with its two neighbouring solids. In rev-vdW-DF2's tests of this slab with Cl, CO and an adatom, a finer k-mesh than the energies' moved an energy of adsorption by up to 0.04 eV (2.2%), a wider cell (where the site was the same) by 0.02 eV (1.0%), and more held layers by 0.08 eV (4.1%), where the percentages are of those energies' mean size.", "method": "Plane-wave PAW DFT in our DFT code. rev-vdW-DF2 made the structures and vibrations, from starts that learned potentials proposed, and r²SCAN+rVV10, optB88-vdW and RPBE are single points on those structures. optB88-vdW is close kin to rev-vdW-DF2, so their agreement shows little. RPBE has no dispersion, so it binds large fragments too weakly, to the slab and to each other. A star marks what is adsorbed. Energies are electronic, with no zero-point energy unless they say so. PET-MAD ran with D3 dispersion. The slab is Al32Ir32, with its lowest 32 atoms held, in a cell of 1.02 nm² by 27.5 Å, with a dipole correction. Its k-mesh is 2×2 shifted for structures and 3×3 for energies, which are extrapolated from a Gaussian smearing of 0.2 eV. Each energy had a search for lower electronic states. rev-vdW-DF2's also tested for a magnet, and the other methods have spin only where it found one. In a bond or a structure the slab's atoms are marked (s) and the layer's (l), and z is from the slab's highest atom under the layer alone. Atoms count as bonded within 1.22 times the sum of their covalent radii plus 0.1 Å, and hollows of different stacking aren't told apart. Wavenumbers are with the slab held still, so by the reduced mass the stretch of a bond to one of its atoms is too low, by up to about half where that atom is much the lighter. The layer is held still too, so the stretch of a heavy atom's bond to one of its light atoms can be several times too low. The layer serves as the surface. Its atoms stay near their places in the lowest arrangement found in which all touch the slab, and none of the slab's moves by over about 1.8 Å. Each energy is taken against that layer alone. Whatever the equation names is added to the whole layer. Whether such a layer would form, or last at a process's temperature, isn't tested here. Each reactant and product is at its lowest found, in a cell of its own with the whole layer.", "the_layer_alone_in_rev-vdW-DF2": {"copies_by_their_bonds": {"Al to 2 Al and 2 Ir": 4}}, "search": "The learned potential PET-MAD began 18 scans and 40 guesses with the bonds half made, and refined the lowest. Another search began from a low pose of AlH3(N(CH3)3)* that DFT had relaxed, and DFT also tried pulling that apart. DFT tried only the lowest few paths, and a lower one may exist. Moves between sites are taken to be faster than the step.", "known_errors": ["Against 15 barriers of small molecules on Ru, Rh, Ir and NiAl, derived from measurements (three are those of functionals that match molecular beams, one of them RPBE), the mean absolute error was 0.41 eV (46% of the mean size) in rev-vdW-DF2, 0.50 (55%) in r²SCAN+rVV10, 0.35 (39%) in optB88-vdW and 0.16 (18%) in RPBE. On average rev-vdW-DF2 put the 7 from the gas 0.56 eV (77%) too low, the 5 splittings on the surface 0.29 eV (31%) too low and the 3 recombinations 0.28 eV (22%) too high. In rev-vdW-DF2, 29 differences between them of over 0.2 eV (0.87 on average) were 58% off, and 86% had the right sign. So rev-vdW-DF2 missed our pass mark (0.2 eV and 25%, with differences under 50% off and 85% right in sign). RPBE met it. Trends between faces are barely tested. No measured case had a halogen, a precursor or a large ligand, or was on Mo or a silicide.", "In all 26 whole reactions that were checked against tabulated enthalpies (of metal halides, carbonyls and RuO₄), all four methods put the way from the gaseous precursor to the film too far uphill, by a mean 1.6 to 1.9 eV a molecule (47% to 57% of the mean size). Their spread doesn't show this error, and how it's shared among the steps is unknown.", "That check is of clean faces. Among spectators only two values were checked, water's binding among O on Ru and CO's barrier to burning among O on Rh (with 0.44 of a layer, against the measured 0.5), and the mean absolute error was 0.18 eV (20% of the mean size) in rev-vdW-DF2, 0.33 (37%) in r²SCAN+rVV10, 0.18 (21%) in optB88-vdW and 0.27 (30%) in RPBE. These are too few for a pass.", "A lower arrangement may exist. A fragment that is no step's reactant has seldom had such a start.", "Of 161 random states and tops on covered faces, a search twice as long from another seed found one lower by over 0.1 eV for 29 (18%), by 1.12 eV at most, and only a higher one for 25. It found one for 1 of the 2 that had none.", "In 14 random cases with no spin in the narrower cells, VASP's r²SCAN+rVV10 gave the saddles' heights over their two ends within 0.008 eV of this program's on average (1.0% of their mean size), and 0.04 eV at worst."], "outcome": "The top is a saddle that was converged on DFT's forces, with a negative curvature along its mode. DFT relaxations from its two sides gave the structures before and after it. Those could stop at 0.05 eV/Å, so either may be a shelf and no true minimum. The Al–H distance is already 2.06 Å in the minimum before this saddle, which is past what counts as a bond. ", "top_above_the_reactants_eV": {"covered": {"r²SCAN+rVV10": 0.3, "optB88-vdW": 0.28, "RPBE": 0.08}, "clean": {"rev-vdW-DF2": 0.16, "r²SCAN+rVV10": 0.18, "optB88-vdW": 0.18, "RPBE": 0.15}}, "top_above_the_free_molecule_eV": {"covered": {"r²SCAN+rVV10": -2.02, "optB88-vdW": -1.68, "RPBE": -1.09, "signs": "agree"}, "clean": {"rev-vdW-DF2": -3.5, "r²SCAN+rVV10": -4.06, "optB88-vdW": -3.31, "RPBE": -2.6}}, "rise_of_the_top_from_the_clean_face_eV": {"r²SCAN+rVV10": 2.04, "optB88-vdW": 1.63, "RPBE": 1.51, "signs": "agree"}, "rates": {"about": "By transition-state theory, at kT/h over the highest in free energy of the top and the two sides, with no tunnelling, diffusion or count of equivalent paths. Where two fragments meet, a constant is per site, and is to be multiplied by both coverages. The adsorbate's atoms vibrate harmonically on a rigid slab, with imaginary modes and those under 50 cm⁻¹ raised to that, which understates the entropy of what is loosely bound. They leave out the layer's own vibrations and the entropy of its arrangements. The products apart have no energy here, so no rise to them is counted.", "°C": [200, 300, 400], "forward": {"rev-vdW-DF2_zero_point_change_to_the_top_eV": -0.08, "rev-vdW-DF2_prefactor_over_the_top_at_300_°C_per_s": "3.6e+13", "log10_rate_constant_per_s": {"rev-vdW-DF2": [11.0, 11.5, 11.9], "r²SCAN+rVV10": [11.1, 11.6, 12.0], "optB88-vdW": [11.3, 11.8, 12.1], "RPBE": [13.0, 13.1, 13.1], "range": [2.0, 1.6, 1.2], "range_without_RPBE": [0.3, 0.3, 0.2]}}, "from_the_gas": {"about": "Of an ideal gas that is trapped at every collision, and then either leaves or takes this step, on 15 sites a nm².", "collisions_per_site_and_s_at_10_Pa": [8600.0, 7800.0, 7200.0], "log10_chance_per_collision": {"rev-vdW-DF2": [0.0, 0.0, 0.0], "r²SCAN+rVV10": [0.0, 0.0, 0.0], "optB88-vdW": [0.0, 0.0, 0.0], "RPBE": [0.0, 0.0, 0.0], "range": [0.0, 0.0, 0.0], "range_without_RPBE": [0.0, 0.0, 0.0]}}}, "in_rev-vdW-DF2": {"apart": {"AlH3(N(CH3)3)*": "Al to 3 Al and 1 Ir; H to 1 Al (×3)", "H*": "H to 1 Al"}, "along_the_path": {"before": {"eV_against_the_top_on_the_structures_mesh": 0.0, "parting_Al1–H17_Å": 2.06, "bonded": "Al to 2 Al; H to 1 Al (×2)"}, "top": {"eV_against_the_top_on_the_structures_mesh": 0.0, "parting_Al1–H17_Å": 2.32, "bonded": "Al to 2 Al; H to 1 Al (×2)"}, "after": {"eV_against_the_top_on_the_structures_mesh": -0.04, "parting_Al1–H17_Å": 3.18, "bonded": "Al to 2 Al; H to 1 Al (×2)"}}, "at_the_top": {"bonds_to_the_slab_Å": {"Al1–Al(l)": [2.65, 2.66], "H15–Al(l)": [1.69]}, "own_bonds_Å": {"Al1–N6": 2.07, "C2–N6": 1.49, "N6–C7": 1.49, "N6–C11": 1.49, "Al1–H15": 1.95, "Al1–H16": 1.6}, "bader_charge_e": -1.2, "bader_charges_e": {"Al1": 1.19, "C2": 0.28, "N6": -1.13, "C7": 0.29, "C11": 0.26}, "work_function_eV": {"the_layer_alone": 4.16, "with_it": 3.27}, "wavenumbers_cm-1": "40 48 57 86 99 152 171 241 245 268 290 305 316 411 418 448 489 509 572 594 776 808 977 979 1037 1084 1085 1214 1220 1228 1390 1392 1421 1429 1433 1436 1448 1451 1460 1465 1564 1807 2909 2922 2927 2992 3015 3016 3017 3052 3052", "structure_Å": "Al1 0.00 0.00 3.59; C2 2.05 0.84 5.48; H3 2.60 1.62 6.03; H4 1.52 0.19 6.18; H5 2.75 0.24 4.89; N6 1.07 1.48 4.57; C7 0.15 2.33 5.37; H8 -0.43 1.69 6.05; H9 0.73 3.06 5.96; H10 -0.54 2.86 4.70; C11 1.79 2.35 3.59; H12 2.47 1.73 2.98; H13 2.37 3.12 4.13; H14 1.07 2.84 2.93; H15 -1.52 1.19 3.38; H16 -0.55 -0.81 4.86; H17 1.96 -1.22 3.34; Al(l) -1.48 1.11 1.69; Al(l) 1.58 -1.06 1.73"}}, "doubts": ["Some of these results are doubtful; see the notes after them."], "notes_on_the_results": {"doubts": ["AlH3(N(CH3)3)* moves an atom of the slab or the layer by 0.87 Å, so it doesn't simply lie on the face as that was cut.", "On PET-MAD 23 of 112 starts of AlH3(N(CH3)3)* on the clean face broke up, so it may split as it lands. Its state is only the lowest that stayed whole.", "On a rigid slab the saddle has no imaginary mode, so its lowest one is left out of the rates."]}, "run_times": ["a search for a fragment's layers with the learned potential PET-MAD (84 atoms): 885 s on 16 vCPUs (AMD EPYC).", "anneals by molecular dynamics, and relaxations with a learned potential, and not DFT (68 atoms): 103 s on one shared H100.", "relaxations with a learned potential, and not DFT (68 atoms): 1 s on one shared H100.", "rev-vdW-DF2 relaxation of a slab in our DFT code, 5 runs (68 atoms): 38 to 58 s each on 16 vCPUs (AMD EPYC, Intel Xeon).", "rev-vdW-DF2 single point on a slab in our DFT code, with a search for lower electronic states, 4 runs (68 to 85 atoms): 19 to 396 s each on 16 vCPUs (AMD EPYC, Intel Xeon).", "a search for a fragment's poses with the learned potential PET-MAD (85 atoms): 779 s on 16 vCPUs (Intel Xeon).", "a search for a step's saddles with the learned potential PET-MAD, 2 runs (85 atoms): 954 to 1,038 s each on 16 vCPUs (AMD EPYC).", "rev-vdW-DF2 search for a saddle and its ends in our DFT code, with the learned potential PET-MAD choosing the steps, 4 runs (85 atoms): 198 to 2,648 s each on 16 vCPUs (AMD EPYC, Intel Xeon).", "r²SCAN+rVV10 single point on a slab in our DFT code, with a search for lower electronic states, 2 runs (68 to 85 atoms): 115 to 210 s each on 16 vCPUs (AMD EPYC, Intel Xeon).", "optB88-vdW single point on a slab in our DFT code, with a search for lower electronic states, 2 runs (68 to 85 atoms): 30 to 45 s each on 16 vCPUs (AMD EPYC).", "RPBE single point on a slab in our DFT code, with a search for lower electronic states, 2 runs (68 to 85 atoms): 40 to 85 s each on 16 vCPUs (Intel Xeon).", "rev-vdW-DF2 force constants of an adsorbate by finite differences in our DFT code, 3 runs (85 atoms): 322 to 419 s each on 16 vCPUs (AMD EPYC)."]}